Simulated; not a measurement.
{"formula": "Ga2S3", "space_group": "Cm", "property": "electronic permittivity and Born charges", "method": {"name": "HSE06 perturbation theory, with the ions held, on the structure from r²SCAN+rVV10", "program": "dft", "known_error": "In our tests of HSE06 on 19 crystals without moments, the electronic permittivity was typically 2% from the measured one, and at worst 35% too low."}, "notes": ["The indices and the reflectance, at normal incidence, hold well below the gap and above the vibrations, and the polarisability is by Clausius and Mossotti's relation. A single permittivity is a mean over directions, and the single index and the reflectance follow from the mean electronic permittivity. The principal indices are listed lowest first, and the birefringence is their spread.", "Tensors have x along a and y in the plane of a and b, and a Born tensor is that of the atom at its site's listed position, with a row for each direction of the field. An element's sites are numbered in the structure's order.", "The structure's stability wasn't tested in HSE06.", "The remaining notes are on the crystal's structure and ground state.", "The gap in r²SCAN+rVV10 is typically 20 to 30% too narrow, by our tests."], "caution": "Some of these results are doubtful; see the notes after them.", "values": {"electronic_permittivity": 4.74, "refractive_index": 2.18, "principal_refractive_indices": [2.105, 2.198, 2.228], "birefringence": 0.123, "reflectance_below_the_gap": 0.137, "electronic_polarisability_Å3_per_formula_unit": 15.5, "electronic_permittivity_tensor": [[4.44, 0, 0.06], [0, 4.96, 0], [0.06, 0, 4.83]], "born_charges_e": [{"site": "Ga1", "mean": 2.54, "tensor": [[2.13, 0, 0.97], [0, 2.78, 0], [-0.93, 0, 2.72]]}, {"site": "Ga2", "mean": 2.5, "tensor": [[1.84, 0, -0.27], [0, 2.79, 0], [0.62, 0, 2.87]]}, {"site": "Ga3", "mean": 2.52, "tensor": [[2.59, 0, 0.19], [0, 2.83, 0], [0.59, 0, 2.16]]}, {"site": "Ga4", "mean": 2.53, "tensor": [[2.46, 0, -0.73], [0, 2.68, 0], [-0.2, 0, 2.44]]}, {"site": "S1", "mean": -1.41, "tensor": [[-1.63, 0, -0.51], [0, -0.91, 0], [-0.76, 0, -1.68]]}, {"site": "S2", "mean": -1.67, "tensor": [[-1.78, 0, 0.57], [0, -2.24, 0], [0.26, 0, -0.99]]}, {"site": "S3", "mean": -1.75, "tensor": [[-0.92, 0, 0.34], [0, -2.32, 0], [0, 0, -2.0]]}, {"site": "S4", "mean": -1.85, "tensor": [[-1.92, 0, 0.38], [0, -2.36, 0], [0.8, 0, -1.25]]}, {"site": "S5", "mean": -1.87, "tensor": [[-1.67, 0, -0.89], [0, -2.32, 0], [-0.57, 0, -1.62]]}, {"site": "S6", "mean": -1.55, "tensor": [[-1.08, 0, -0.04], [0, -0.92, 0], [0.18, 0, -2.65]]}]}, "measured": ["Measured on Ga2S3 (γ, F-43m): electronic permittivity 5.8 (298 K, infrared reflectivity).", "Measured on Ga2S3 (β, monoclinic, Cc): size of the birefringence 0.0239 (single crystal)."], "structure": {"cell": {"a": 15.758, "b": 3.666, "c": 8.907, "beta": 114.42}, "sites": [["Ga", "2a", 0, 0, 0], ["Ga", "2a", 0.0603, 0, 0.418], ["Ga", "2a", 0.296, 0, 0.6751], ["Ga", "2a", 0.6419, 0, 0.8133], ["S", "2a", 0.1999, 0, 0.4146], ["S", "2a", 0.2399, 0, 0.8783], ["S", "2a", 0.5289, 0, 0.5553], ["S", "2a", 0.5967, 0, 0.0264], ["S", "2a", 0.8942, 0, 0.7275], ["S", "2a", 0.9368, 0, 0.1767]], "relaxed_in": "r²SCAN+rVV10", "starting_structure": "a calculated one from the Alexandria database"}, "ground_state": {"method": "r²SCAN+rVV10", "program": "dft", "energy_above_hull_meV_per_atom": 21, "magnetic_order": "none"}, "notes_on_the_results": {"notes": ["Those differ slightly, which adds to the error of any difference between the runs, and can by itself fail a check.", "The field's k-mesh was a little too coarse. So HSE06's response is corrected by two thirds of the change that r²SCAN shows from that mesh to a converged one, since HSE06's electronic permittivity changed by about that share in our tests. Uncorrected, the mean electronic permittivity is 4.66.", "The remaining notes are on the crystal's structure and ground state.", "The crystal lies 21 meV per atom above another structure of this formula, a measured one (COD 8101056) in space group Cc."]}, "run_times": {"this_property": ["HSE06 single point (10 atoms, 24 k-points): 10 s on 16 vCPUs (AMD EPYC).", "HSE06 DFPT permittivity and Born charges with their ground state (10 atoms, 24 k-points): 10 min on 16 vCPUs (AMD EPYC).", "r²SCAN DFPT permittivity and Born charges with their ground state (10 atoms, 24 k-points): 38 s on 16 vCPUs (AMD EPYC).", "r²SCAN DFPT permittivity and Born charges with their ground state (10 atoms, 81 k-points, further k-points of its own for the field's response): 31 s on 16 vCPUs (AMD EPYC).", "Together these used 3.1 vCPU-hours."]}}